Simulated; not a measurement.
{"formula": "GaGeAsSe", "space_group": "P3m1", "property": "orbital make-up of the electronic states", "method": {"name": "r²SCAN+rVV10, with Löwdin's projections of the states", "program": "our DFT code", "known_error": "In our tests on 61 crystals, our DFT code and VASP agreed within 0.05 eV on a centre and 1 point on a share nine times in ten, but another choice of orbitals often changes a share by 10 to 60% of itself, and typically moves a centre by 0.1 eV, or by 0.3 for an early metal's d and 0.7 for a metal's p."}, "notes": ["Our DFT code projects the states on free atoms' orbitals, made orthogonal by Löwdin's method, and our own script averages over energy, so counts and shares are approximate.", "A shell's centre is the mean energy of the middle 80% of its filled states, over all its element's atoms, and its marks are the means around their 10% and 90% points. Its count includes its share of the bonds, so a formally empty shell has one too.", "Energies are from the valence-band top, and states are counted down to −17 eV. A shell may have gaps between its marks, so its centre is a mean and needn't be a level. Weight in a distant band can pull a mark far out, and the centre too.", "The shares of the highest filled and the lowest empty state are means over any states that are degenerate with them. Those within 0.3 eV can differ, since a flatter band nearby can outweigh that state.", "The rest of the states lies in shells that aren't named, such as most elements' outer s, or in no orbital, as between the atoms.", "These states are calculated without spin–orbit coupling, which would split Se 4p."], "caution": "The crystal's structure or ground state is in some doubt; see the notes after the results.", "values": {"filled_shells": {"Ga 4s": {"electrons_per_atom": 1.1, "centre_eV": -7.64, "lower_mark_eV": -13.3, "upper_mark_eV": -3.4}, "Ga 4p": {"electrons_per_atom": 1.8, "centre_eV": null, "lower_mark_eV": null, "upper_mark_eV": -2.4}, "Ge 4s": {"electrons_per_atom": 1.3, "centre_eV": -9.44, "lower_mark_eV": -13.1, "upper_mark_eV": -5.4}, "Ge 4p": {"electrons_per_atom": 2.6, "centre_eV": null, "lower_mark_eV": null, "upper_mark_eV": -1.7}, "As 4s": {"electrons_per_atom": 1.7, "centre_eV": -10.74, "lower_mark_eV": -13.2, "upper_mark_eV": -4.3}, "As 4p": {"electrons_per_atom": 3.4, "centre_eV": -3.21, "lower_mark_eV": -7.7, "upper_mark_eV": -1.4}, "Se 4p": {"electrons_per_atom": 4.4, "centre_eV": -3.98, "lower_mark_eV": -7.1, "upper_mark_eV": -2.1}}, "shares_within_0.3_eV_of_the_valence_band_top_percent": {"Se 4p": 34, "As 4p": 32, "Ge 4p": 14, "Ga 4p": 7, "Ga 4s": 6, "As 4s": 4, "the rest": 3}, "shares_within_0.3_eV_of_the_conduction_band_bottom_percent": {"As 4p": 26, "Ge 4s": 17, "Ga 4s": 16, "Se 4p": 13, "Ga 4p": 9, "Ge 4p": 7, "As 4s": 2, "the rest": 9}, "shares_of_the_highest_filled_state_percent": {"Se 4p": 40, "As 4p": 22, "Ge 4p": 16, "Ga 4s": 8, "As 4s": 7, "Ga 4p": 4, "Ge 4s": 1, "the rest": 2}, "shares_of_the_lowest_empty_state_percent": {"As 4p": 29, "Ga 4s": 18, "Ge 4s": 18, "Se 4p": 12, "Ga 4p": 6, "Ge 4p": 5, "As 4s": 4, "the rest": 9}}, "structure": {"cell": {"a": 3.777, "c": 7.911}, "sites": [["Ga", "1a", 0, 0, 0], ["Ge", "1a", 0, 0, 0.3064], ["As", "1b", "1/3", "2/3", 0.4479], ["Se", "1c", "2/3", "1/3", 0.857]], "relaxed_in": "r²SCAN+rVV10", "starting_structure": "a calculated one from the Alexandria database"}, "ground_state": {"method": "r²SCAN+rVV10", "program": "our DFT code", "energy_above_hull_meV_per_atom": 29, "magnetic_order": "none"}, "notes_on_the_results": {"notes": ["Part of Ga 4p lies far down, among the s bands, which pull its lower mark down to −14.2 eV, and can pull its centre too, which comes out at −6.01 eV, so neither is given as a value.", "Part of Ge 4p lies far down, among the s bands, which pull its lower mark down to −10.8 eV, and can pull its centre too, which comes out at −4.30 eV, so neither is given as a value.", "The remaining notes are on the crystal's structure and ground state.", "At its size, the gap in r²SCAN+rVV10 is typically 20 to 40% too narrow, by our tests, and can be under half the real one."]}, "run_times": {"this_property": ["Our DFT code, r²SCAN+rVV10 single point with density of states (4 atoms, 324 k-points, 2,023-point k-mesh for the density of states): 30 s on 4 vCPUs (AMD EPYC)."]}}